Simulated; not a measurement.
{"formula": "Ba2MgMoO6", "space_group": "Fm-3m", "property": "point defect", "of": {"defect": "Ba vacancy"}, "method": {"name": "HSE06 supercell at one k-point, with the atoms held where r²SCAN left them after a search in PBEsol, and corrected for its size", "program": "VASP 6.6.1, with our DFT code for the band gap and the permittivities, and pydefect 0.10.1 for the correction", "known_error": "This sort of defect wasn't checked systematically, but donors' levels deeper than 0.1 eV were 0.3 eV from measured ones on average, and anion vacancies' 0.5 eV; it binds localised holes less deeply than our study in r²SCAN, by up to 2 eV in the widest gaps."}, "notes": ["At a charge of 0 or above, the vacancy's holes can bond the anions around it in many ways. So further starting structures brought those anions together, or moved one towards the empty site. The most promising new structures, if any, were also relaxed in r²SCAN, and count where it finds them clearly lower. A still lower one isn't ruled out.", "Only the nearest neighbours are listed, so longer bonds may be left out.", "In such a compound of Mo, HSE06's gap may be too wide as well as too narrow, and the levels' depths err with it.", "The remaining notes are on the crystal's structure and ground state.", "The gap in r²SCAN is typically 20 to 30% too narrow, by our tests."], "caution": "Some of these results are doubtful; see the notes after them.", "values": {"host_band_gap_eV": 3.46, "stable_charges": [2, -2], "further_charges_may_be_stable": true, "transition_levels": [{"charges": "+2/-2", "above_valence_band_eV": 1.05, "below_conduction_band_eV": 2.4}]}, "structure": {"cell": {"a": 8.098}, "sites": [["Ba", "8c", 0.25, 0.25, 0.25], ["Mg", "4a", 0, 0, 0], ["Mo", "4b", 0.5, 0.5, 0.5], ["O", "24e", 0.2618, 0, 0]], "relaxed_in": "r²SCAN", "starting_structure": "a calculated one from the Materials Cloud three-dimensional crystals database, as copied in the data set Massive Atomic Diversity"}, "ground_state": {"method": "r²SCAN", "program": "our DFT code", "energy_above_hull_meV_per_atom": 0, "magnetic_order": "none"}, "notes_on_the_results": {"notes": ["Charges from +4 to −2 were calculated, in a supercell of 60 atoms whose images lie 9.9 Å apart. There, at one mean-value k-point, away from Γ, VASP relaxed 30 defect structures with PBEsol, and then, with r²SCAN, the best at each charge that the defect held. A relaxation stops, often at its first step in the second functional, once it is predicted to gain under 4 meV more in the first or 8 meV in the second, and that gain is counted. One that runs out of steps may have up to 50 meV left. The size correction (after Kumagai and Oba) uses a static permittivity of 23.", "VASP then ran HSE06 on five of the defect's structures and on the perfect cell, with the atoms held. Those are the states that were stable in r²SCAN or might become so, and the hybrid hasn't tested any other charge. The valence-band top is the perfect cell's highest level, moved by r²SCAN's step from its k-point to the true top, and the gap of 3.5 eV is HSE06's by our DFT code.", "A hybrid can put a charge's structures and spins in another order than r²SCAN does, and tends to favour bonds between anions. So any other one that r²SCAN had relaxed was to be repeated too, if by r²SCAN's differences of energy it would come within 0.2 eV of being stable in HSE06, within 0.5 eV at a charge that HSE06 hadn't yet run, or within 0.8 eV where it has more such bonds than r²SCAN's choice. One such state at a charge of +3 was left out, since r²SCAN holds its carriers only loosely. It is probably stable all the same. No other came so near.", "As the Fermi level rises through the gap, the defect's charge seems to go from +2 to −2. (+2/−2) lies 1.05 eV above the valence-band top and 2.40 eV below the conduction-band bottom. It takes more than one electron at once (negative U), and there the charge +1 lies 0.06 eV higher, 0 lies 0.31 eV higher and −1 lies 0.15 eV higher.", "At a charge of −2, its 12 nearest O (at first 2.86 Å away) move about 0.05 Å outwards. At a charge of +2, one O atom nearby moves 2.1 Å towards the site, and then has 2 O at 1.49 Å.", "At a charge of +1, HSE06 leaves a force of 2.0 eV/Å, net of any in the perfect cell, on an atom of a localised state that misses being stable by 0.06 eV, so that state might gain up to some tenths of an eV by relaxing. With self-interaction taken out, the study in r²SCAN traps a hole 1.02 eV from the valence-band top, at a charge of −1. Methods can differ by half an eV or more on such a carrier, even on one structure.", "Where this defect's charge is +2 or +1, an atom has left its site, or a carrier lies some way off, so the defect has no clear centre. The size correction's point charge is then put at whichever of several places, among the defect's parts, makes the correction largest. One point charge describes so extended a defect only roughly, so those energies and their levels are less sure."]}, "run_times": {"this_property": ["Our DFT code, r²SCAN single point (10 atoms, 4×4×4 k-mesh): 5 s on 4 vCPUs (AMD EPYC).", "Our DFT code, HSE06 single point (10 atoms, 4×4×4 k-mesh): 8 s on 16 vCPUs (AMD EPYC).", "Our DFT code, r²SCAN single point with band energies (10 atoms, 5×5×5 k-mesh, bands at 4 k-points): 6 s on 4 vCPUs (Intel Xeon).", "Our DFT code, r²SCAN DFPT Γ-point phonons, permittivity and Born charges with their ground state (10 atoms, 5×5×5 k-mesh, further k-points of its own for the field's response): 22 s on 16 vCPUs (Intel Xeon).", "pydefect, finite-size charge corrections, 36 runs: 2 to 4 s each on 4 vCPUs, summing to 1.8 min.", "Its runs, timed or not, include those on the perfect crystal, and the semilocal search for the defect's structures."]}}